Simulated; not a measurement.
{"formula": "KBi3O4Br2", "space_group": "Amm2", "property": "effective masses", "method": {"name": "r²SCAN without spin–orbit coupling or phonons, as the bare bands' conductivity masses, averaged over each edge's carriers at 300 K", "program": "The DFT code and BoltzTraP2 26.3.1", "known_error": "Without spin–orbit coupling, masses in compounds of Tl, Pb, Bi, Po or At can be far off, and in our tests on two lead chalcogenides were about four times the measured ones or more."}, "notes": ["A carrier's mass is the harmonic mean over directions.", "The distance to the next band is the least at one k-point, among the states within 0.1 eV of the edge.", "Spin–orbit coupling on its heavy atoms can change the masses markedly.", "Coordinates of k are in the reciprocal axes of the conventional cell.", "The remaining notes are on the crystal's structure and ground state.", "With spin–orbit coupling a gap in r²SCAN is usually too narrow, so it needn't be nearer the real one than the gap without."], "caution": "Some of these results are doubtful; see the notes after them.", "values": {"electron_mass_mₑ": 0.57, "electron_masses_by_direction_mₑ": {"along a": 0.39, "along b": 0.39, "along c": 11}, "electron_density_of_states_mass_mₑ": 1.0, "effective_density_of_conduction_states_at_300_K_per_cm3": 2.5e+19, "conduction_bottom_at": "zone-boundary point k = (0, 0, 1)", "distance_to_the_next_conduction_band_eV": 0.84, "hole_mass_mₑ": 2.3, "hole_masses_by_direction_mₑ": {"along b": 1.1, "along c": 2.7, "along a": 25}, "hole_density_of_states_mass_mₑ": 8.2, "effective_density_of_valence_states_at_300_K_per_cm3": 5.9e+20, "valence_top_at": "near k = (0.11, 0.37, 1)", "distance_to_the_next_valence_band_eV": 0.19}, "structure": {"cell": {"a": 5.625, "b": 5.616, "c": 13.19}, "sites": [["K", "2a", 0, 0, 0], ["Bi", "2a", 0, 0, 0.2909], ["Bi", "2b", 0.5, 0, 0.4564], ["Bi", "2b", 0.5, 0, 0.7899], ["O", "8f", 0.2616, 0.2381, 0.3709], ["Br", "2a", 0, 0, 0.6403], ["Br", "2b", 0.5, 0, 0.1285]], "relaxed_in": "r²SCAN", "starting_structure": "a calculated one, made by putting other elements into a structure from the Materials Project or the Crystallography Open Database and relaxing it with the learned potential PET-OMat"}, "ground_state": {"method": "r²SCAN", "program": "dft", "energy_above_hull_meV_per_atom": 8, "magnetic_order": "none"}, "notes_on_the_results": {"notes": ["The valence band comes within 0.02 eV of its top at a point near k = (0.39, 0.33, 1) too.", "HSE06 puts the valence top near k = (0.5, 0.33, 1), so the holes' masses may differ from these.", "The remaining notes are on the crystal's structure and ground state.", "The crystal lies 8 meV per atom above another structure of this formula, one built by analogy with a form of LiBi₃O₄Br₂, in space group Cmcm.", "Without spin–orbit coupling, a wide gap in r²SCAN of an oxide of Bi is typically within about 10% of the measured edge of absorption."]}, "run_times": {"this_property": ["r²SCAN single point with band energies, 2 runs (10 atoms, 48 k-points): 13 s (bands at 62 k-points) and 13 s (bands at 1 k-point) on 4 vCPUs.", "r²SCAN single point with band energies, 5 runs (10 atoms, 48 k-points): from 15 s (bands at 290 k-points) to 72 s (bands at 320 k-points) on 16 vCPUs, summing to 2.5 min.", "BoltzTraP2, band interpolation and Boltzmann transport (10 atoms, 4 bands, 703 irreducible k-points): 20 s on 4 vCPUs (Intel Xeon).", "Together these used 44 vCPU-minutes."]}}